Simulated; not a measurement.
{"formula": "MgO2", "space_group": "Pa-3", "property": "electronic permittivity and Born charges", "method": {"name": "HSE06 perturbation theory, with the ions held, on the structure from r²SCAN", "program": "dft", "known_error": "In our tests of HSE06 on 19 crystals without moments, the electronic permittivity was typically 2% from the measured one, and at worst 35% too low."}, "notes": ["The indices and the reflectance, at normal incidence, hold well below the gap and above the vibrations, and the polarisability is by Clausius and Mossotti's relation.", "Tensors have x along a and y in the plane of a and b, and a Born tensor is that of the atom at its site's listed position, with a row for each direction of the field.", "The structure's stability wasn't tested in HSE06.", "The remaining notes are on the crystal's structure and ground state.", "The gap in r²SCAN is typically 20 to 30% too narrow, by our tests."], "structure": {"cell": {"a": 4.834}, "sites": [["Mg", "4a", 0, 0, 0], ["O", "8c", 0.4112, 0.4112, 0.4112]], "relaxed_in": "r²SCAN", "starting_structure": "a calculated one from the Materials Project"}, "values": {"electronic_permittivity": 2.76, "refractive_index": 1.66, "principal_refractive_indices": [1.661, 1.661, 1.661], "birefringence": 0.0, "reflectance_below_the_gap": 0.062, "electronic_polarisability_Å3_per_formula_unit": 2.49, "electronic_permittivity_tensor": [[2.76, 0, 0], [0, 2.76, 0], [0, 0, 2.76]], "born_charges_e": [{"site": "Mg", "mean": 2.06, "tensor": [[2.06, 0.21, -0.12], [-0.12, 2.06, 0.21], [0.21, -0.12, 2.06]]}, {"site": "O", "mean": -1.03, "tensor": [[-1.03, 0.1, 0.06], [0.06, -1.03, 0.1], [0.1, 0.06, -1.03]]}]}, "ground_state": {"method": "r²SCAN", "program": "dft", "energy_above_hull_meV_per_atom": 121, "magnetic_order": "none"}, "run_times": {"this_property": ["HSE06 single point (12 atoms, 3×3×3 k-mesh): 6 s on 16 vCPUs (Intel Xeon).", "HSE06 DFPT permittivity and Born charges with their ground state (12 atoms, 3×3×3 k-mesh): 37 s on 16 vCPUs (Intel Xeon).", "Together these used 11 vCPU-minutes."]}}